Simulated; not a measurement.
{"material": "amorphous Al₀.₉Mg₀.₁O₁.₄₅ on 4H-SiC", "family": "amorphous insulators on GaN and silicon carbide", "design": {"channel": "4H-SiC", "host": "Al", "guest": "Mg", "share": 0.1, "nitrogen": 0}, "what": "one periodic stack of amorphous Al₀.₉Mg₀.₁O₁.₄₅ and 4H-SiC(0001), with two interfaces", "formula": "Al44Mg5C120H24O83Si120", "method": "Quenched from the melt with the learned potential PET-MAD, and partly relaxed in r²SCAN with the channel's inner planes held. The barriers use this stack's line-up, HSE06 edges for the channel, and dielectric-dependent PBE0 edges for the vibrating glass. The channel is two mirrored halves, whose backs are capped with hydrogen and face each other across a gap.", "check_against_measurements": {"summary": "Barriers for holes were compared with 18 photoemission values from three groups, mostly of simple oxides on GaN. A change of insulator within one group's values was 0.63 eV off, against 1.03 eV for predicting no change, but among the metal oxides alone it was hardly better than predicting no change. Barriers for electrons failed the same check (1.6 eV off, no better than no change), and oxynitrides, the interface's own dipole and the other properties are unchecked.", "properties": {"barrier for holes": {"bar": "missed, with an error in a change of 0.63 eV, where 0.5 was allowed and predicting no change gives 1.03", "least_change_taken_as_resolved": "0.65 eV"}}, "failed": {"barrier for electrons": "an error in a change of 1.63 eV, against a bar of 0.50 and 1.60 for predicting no change"}}, "known_limit": "Against 12 measured cases on GaN and SiC, ten of this method's conduction edges were within about 0.8 eV, as often high as low. MgO's was about 3 eV too low, and that of an oxide of Al and Ti 1.5 eV too high. So a change in the barrier for electrons between insulators was no better than predicting none.", "caveats": ["By our own rule, a cell is partly crystallised if its cations' strongest Bragg peak is over half a perfect crystal's. Glassy ones have 0.15 to 0.4 of it, and some lie between.", "The hybrid's gaps of these glasses can miss those of real films by about 2 eV either way. Silica's is 9.9 eV against a measured 8.9 (Afanas'ev and Stesmans, 2000), and MgO's barriers on GaN are 2.3 eV for holes and 0.1 for electrons, against a measured 1.2 and 2.8 (Supardan and colleagues, 2019)."], "against_photoemission": "This very pair wasn't compared. In the check's Al₂O₃ on 4H-SiC, the insulator's conduction edge over the channel's valence edge is 0.82 eV below one group's measured value, and the barrier for holes is 0.71 eV above one group's measured value. This design may miss by another amount.", "quench_ps": 13.8, "partly_crystallised": false, "strongest_bragg_peak_of_the_cations": 0.244, "barriers_ev": {"electrons": 0.735, "holes": 3.212}, "r2scan_gap_at_one_k_point_ev": 3.133, "largest_force_left_ev_angstrom": 0.108, "structure_from_learned_potential": {"lattice_angstrom": [[9.228, 5.328, 0.0], [-9.228, 5.328, 0.0], [0.0, 0.0, 44.694]], "sites_fractional": [["Si", 0.9989, 0.4988, 0.6129], ["Si", 0.171, 0.8326, 0.6149], ["Si", 0.0007, 0.001, 0.6137], ["Si", 0.171, 0.3338, 0.6119], ["Si", 0.3327, 0.6654, 0.6135], ["Si", 0.3353, 0.1642, 0.6128], ["Si", 0.5029, 0.5064, 0.6126], ["Si", 0.669, 0.8377, 0.6118], ["Si", 0.5039, 0.0032, 0.614], ["Si", 0.6666, 0.3359, 0.614], ["Si", 0.8296, 0.6682, 0.6144], ["Si", 0.8399, 0.1692, 0.6122], ["C", 0.1661, 0.6653, 0.5995], ["C", 0.3358, 0.9992, 0.5993], ["C", 0.1692, 0.1658, 0.5992], ["C", 0.3353, 0.5015, 0.5988], ["C", 0.4994, 0.8343, 0.5997], ["C", 0.501, 0.3354, 0.6], ["C", 0.6674, 0.67, 0.5982], ["C", 0.8357, 0.0018, 0.5981], ["C", 0.6705, 0.1706, 0.6], ["C", 0.8328, 0.5014, 0.6001], ["C", 0.002, 0.8332, 0.601], ["C", 0.0043, 0.3358, 0.5985], ["Si", 0.1664, 0.6665, 0.5571], ["Si", 0.3335, 0.9994, 0.5571], ["Si", 0.1669, 0.1661, 0.5568], ["Si", 0.3337, 0.5006, 0.5566], ["Si", 0.4995, 0.8335, 0.5571], ["Si", 0.5003, 0.3337, 0.557], ["Si", 0.6669, 0.6673, 0.5565], ["Si", 0.8338, 0.0002, 0.5564], ["Si", 0.6671, 0.1674, 0.5572], ["Si", 0.8331, 0.5002, 0.5572], ["Si", 0.0004, 0.8332, 0.5578], ["Si", 0.0007, 0.3339, 0.5565], ["C", 0.1667, 0.5, 0.5429], ["C", 0.3333, 0.8333, 0.5429], ["C", 0.1667, 1.0, 0.5429], ["C", 0.3333, 0.3333, 0.5429], ["C", 0.5, 0.6667, 0.5429], ["C", 0.5, 0.1667, 0.5429], ["C", 0.6667, 0.5, 0.5429], ["C", 0.8333, 0.8333, 0.5429], ["C", 0.6667, 1.0, 0.5429], ["C", 0.8333, 0.3333, 0.5429], ["C", 0.0, 0.6667, 0.5429], ["C", 0.0, 0.1667, 0.5429], ["Si", 0.1667, 0.5, 0.5005], ["Si", 0.3333, 0.8333, 0.5005], ["Si", 0.1667, 1.0, 0.5005], ["Si", 0.3333, 0.3333, 0.5005], ["Si", 0.5, 0.6667, 0.5005], ["Si", 0.5, 0.1667, 0.5005], ["Si", 0.6667, 0.5, 0.5005], ["Si", 0.8333, 0.8333, 0.5005], ["Si", 0.6667, 1.0, 0.5005], ["Si", 0.8333, 0.3333, 0.5005], ["Si", 0.0, 0.6667, 0.5005], ["Si", 0.0, 0.1667, 0.5005], ["C", 0.1667, 0.6667, 0.4864], ["C", 0.3333, 0.0, 0.4864], ["C", 0.1667, 0.1667, 0.4864], ["C", 0.3333, 0.5, 0.4864], ["C", 0.5, 0.8333, 0.4864], ["C", 0.5, 0.3333, 0.4864], ["C", 0.6667, 0.6667, 0.4864], ["C", 0.8333, 0.0, 0.4864], ["C", 0.6667, 0.1667, 0.4864], ["C", 0.8333, 0.5, 0.4864], ["C", 0.0, 0.8333, 0.4864], ["C", 0.0, 0.3333, 0.4864], ["Si", 0.1667, 0.6667, 0.4441], ["Si", 0.3333, 0.0, 0.4441], ["Si", 0.1667, 0.1667, 0.4441], ["Si", 0.3333, 0.5, 0.4441], ["Si", 0.5, 0.8333, 0.4441], ["Si", 0.5, 0.3333, 0.4441], ["Si", 0.6667, 0.6667, 0.4441], ["Si", 0.8333, 0.0, 0.4441], ["Si", 0.6667, 0.1667, 0.4441], ["Si", 0.8333, 0.5, 0.4441], ["Si", 0.0, 0.8333, 0.4441], ["Si", 0.0, 0.3333, 0.4441], ["C", 1.0, 0.5, 0.4302], ["C", 0.1667, 0.8333, 0.4302], ["C", 0.0, 0.0, 0.4302], ["C", 0.1667, 0.3333, 0.4302], ["C", 0.3333, 0.6667, 0.4302], ["C", 0.3333, 0.1667, 0.4302], ["C", 0.5, 0.5, 0.4302], ["C", 0.6667, 0.8333, 0.4302], ["C", 0.5, 1.0, 0.4302], ["C", 0.6667, 0.3333, 0.4302], ["C", 0.8333, 0.6667, 0.4302], ["C", 0.8333, 0.1667, 0.4302], ["Si", 1.0, 0.5, 0.3878], ["Si", 0.1667, 0.8333, 0.3878], ["Si", 0.0, 0.0, 0.3878], ["Si", 0.1667, 0.3333, 0.3878], ["Si", 0.3333, 0.6667, 0.3878], ["Si", 0.3333, 0.1667, 0.3878], ["Si", 0.5, 0.5, 0.3878], ["Si", 0.6667, 0.8333, 0.3878], ["Si", 0.5, 1.0, 0.3878], ["Si", 0.6667, 0.3333, 0.3878], ["Si", 0.8333, 0.6667, 0.3878], ["Si", 0.8333, 0.1667, 0.3878], ["C", 0.1667, 0.6667, 0.3737], ["C", 0.3333, 0.0, 0.3737], ["C", 0.1667, 0.1667, 0.3737], ["C", 0.3333, 0.5, 0.3737], ["C", 0.5, 0.8333, 0.3737], ["C", 0.5, 0.3333, 0.3737], ["C", 0.6667, 0.6667, 0.3737], ["C", 0.8333, 0.0, 0.3737], ["C", 0.6667, 0.1667, 0.3737], ["C", 0.8333, 0.5, 0.3737], ["C", 0.0, 0.8333, 0.3737], ["C", 0.0, 0.3333, 0.3737], ["H", 0.1667, 0.6667, 0.3498], ["H", 0.3333, 0.0, 0.3498], ["H", 0.1667, 0.1667, 0.3498], ["H", 0.3333, 0.5, 0.3498], ["H", 0.5, 0.8333, 0.3498], ["H", 0.5, 0.3333, 0.3498], ["H", 0.6667, 0.6667, 0.3498], ["H", 0.8333, 0.0, 0.3498], ["H", 0.6667, 0.1667, 0.3498], ["H", 0.8333, 0.5, 0.3498], ["H", 0.0, 0.8333, 0.3498], ["H", 0.0, 0.3333, 0.3498], ["Si", 0.9974, 0.5109, 0.9981], ["Si", 0.1718, 0.8391, 0.0009], ["Si", 0.9958, 0.9989, 0.9989], ["Si", 0.1643, 0.3358, 0.9997], ["Si", 0.3322, 0.6722, 0.0013], ["Si", 0.3342, 0.1701, 0.9994], ["Si", 0.495, 0.5031, 0.0019], ["Si", 0.6666, 0.8366, 0.0003], ["Si", 0.5022, 0.0033, 0.0], ["Si", 0.6649, 0.3428, 0.9985], ["Si", 0.825, 0.666, 0.0012], ["Si", 0.8306, 0.1657, 0.9976], ["C", 0.1659, 0.6702, 0.0145], ["C", 0.3359, 0.0045, 0.0142], ["C", 0.1636, 0.1672, 0.0128], ["C", 0.3292, 0.5025, 0.0145], ["C", 0.5006, 0.8364, 0.0145], ["C", 0.4976, 0.3372, 0.0143], ["C", 0.662, 0.6691, 0.0151], ["C", 0.8328, 0.0023, 0.0142], ["C", 0.6673, 0.1729, 0.0121], ["C", 0.8312, 0.5035, 0.0143], ["C", 0.9989, 0.8336, 0.0129], ["C", 0.9967, 0.3377, 0.0114], ["Si", 0.1661, 0.6669, 0.0565], ["Si", 0.3341, 0.0009, 0.0564], ["Si", 0.1657, 0.1665, 0.0558], ["Si", 0.3324, 0.5001, 0.0567], ["Si", 0.5004, 0.8341, 0.0566], ["Si", 0.4998, 0.3338, 0.0563], ["Si", 0.6659, 0.6671, 0.0569], ["Si", 0.8335, 0.0008, 0.0562], ["Si", 0.6671, 0.168, 0.0554], ["Si", 0.8331, 0.5003, 0.0562], ["Si", 0.9998, 0.8334, 0.056], ["Si", 0.9988, 0.3339, 0.0552], ["C", 0.1667, 0.5, 0.0703], ["C", 0.3333, 0.8333, 0.0703], ["C", 0.1667, 1.0, 0.0703], ["C", 0.3333, 0.3333, 0.0703], ["C", 0.5, 0.6667, 0.0703], ["C", 0.5, 0.1667, 0.0703], ["C", 0.6667, 0.5, 0.0703], ["C", 0.8333, 0.8333, 0.0703], ["C", 0.6667, 1.0, 0.0703], ["C", 0.8333, 0.3333, 0.0703], ["C", 0.0, 0.6667, 0.0703], ["C", 0.0, 0.1667, 0.0703], ["Si", 0.1667, 0.5, 0.1127], ["Si", 0.3333, 0.8333, 0.1127], ["Si", 0.1667, 1.0, 0.1127], ["Si", 0.3333, 0.3333, 0.1127], ["Si", 0.5, 0.6667, 0.1127], ["Si", 0.5, 0.1667, 0.1127], ["Si", 0.6667, 0.5, 0.1127], ["Si", 0.8333, 0.8333, 0.1127], ["Si", 0.6667, 1.0, 0.1127], ["Si", 0.8333, 0.3333, 0.1127], ["Si", 0.0, 0.6667, 0.1127], ["Si", 0.0, 0.1667, 0.1127], ["C", 0.1667, 0.6667, 0.1268], ["C", 0.3333, 0.0, 0.1268], ["C", 0.1667, 0.1667, 0.1268], ["C", 0.3333, 0.5, 0.1268], ["C", 0.5, 0.8333, 0.1268], ["C", 0.5, 0.3333, 0.1268], ["C", 0.6667, 0.6667, 0.1268], ["C", 0.8333, 0.0, 0.1268], ["C", 0.6667, 0.1667, 0.1268], ["C", 0.8333, 0.5, 0.1268], ["C", 0.0, 0.8333, 0.1268], ["C", 0.0, 0.3333, 0.1268], ["Si", 0.1667, 0.6667, 0.169], ["Si", 0.3333, 0.0, 0.169], ["Si", 0.1667, 0.1667, 0.169], ["Si", 0.3333, 0.5, 0.169], ["Si", 0.5, 0.8333, 0.169], ["Si", 0.5, 0.3333, 0.169], ["Si", 0.6667, 0.6667, 0.169], ["Si", 0.8333, 0.0, 0.169], ["Si", 0.6667, 0.1667, 0.169], ["Si", 0.8333, 0.5, 0.169], ["Si", 0.0, 0.8333, 0.169], ["Si", 0.0, 0.3333, 0.169], ["C", 1.0, 0.5, 0.183], ["C", 0.1667, 0.8333, 0.183], ["C", 0.0, 0.0, 0.183], ["C", 0.1667, 0.3333, 0.183], ["C", 0.3333, 0.6667, 0.183], ["C", 0.3333, 0.1667, 0.183], ["C", 0.5, 0.5, 0.183], ["C", 0.6667, 0.8333, 0.183], ["C", 0.5, 1.0, 0.183], ["C", 0.6667, 0.3333, 0.183], ["C", 0.8333, 0.6667, 0.183], ["C", 0.8333, 0.1667, 0.183], ["Si", 1.0, 0.5, 0.2253], ["Si", 0.1667, 0.8333, 0.2253], ["Si", 0.0, 0.0, 0.2253], ["Si", 0.1667, 0.3333, 0.2253], ["Si", 0.3333, 0.6667, 0.2253], ["Si", 0.3333, 0.1667, 0.2253], ["Si", 0.5, 0.5, 0.2253], ["Si", 0.6667, 0.8333, 0.2253], ["Si", 0.5, 1.0, 0.2253], ["Si", 0.6667, 0.3333, 0.2253], ["Si", 0.8333, 0.6667, 0.2253], ["Si", 0.8333, 0.1667, 0.2253], ["C", 0.1667, 0.6667, 0.2395], ["C", 0.3333, 0.0, 0.2395], ["C", 0.1667, 0.1667, 0.2395], ["C", 0.3333, 0.5, 0.2395], ["C", 0.5, 0.8333, 0.2395], ["C", 0.5, 0.3333, 0.2395], ["C", 0.6667, 0.6667, 0.2395], ["C", 0.8333, 0.0, 0.2395], ["C", 0.6667, 0.1667, 0.2395], ["C", 0.8333, 0.5, 0.2395], ["C", 0.0, 0.8333, 0.2395], ["C", 0.0, 0.3333, 0.2395], ["H", 0.1667, 0.6667, 0.2634], ["H", 0.3333, 0.0, 0.2634], ["H", 0.1667, 0.1667, 0.2634], ["H", 0.3333, 0.5, 0.2634], ["H", 0.5, 0.8333, 0.2634], ["H", 0.5, 0.3333, 0.2634], ["H", 0.6667, 0.6667, 0.2634], ["H", 0.8333, 0.0, 0.2634], ["H", 0.6667, 0.1667, 0.2634], ["H", 0.8333, 0.5, 0.2634], ["H", 0.0, 0.8333, 0.2634], ["H", 0.0, 0.3333, 0.2634], ["O", 0.3252, 0.6559, 0.6504], ["O", 0.809, 0.9544, 0.9156], ["Al", 0.6296, 0.5003, 0.9432], ["Al", 0.9648, 0.006, 0.7833], ["Mg", 0.475, 0.6998, 0.8876], ["O", 0.3741, 0.3246, 0.692], ["O", 0.7994, 0.7323, 0.749], ["O", 0.2686, 0.8721, 0.759], ["Al", 0.839, 0.2403, 0.8883], ["O", 0.7078, 0.4145, 0.7593], ["O", 0.4974, 0.9321, 0.7956], ["O", 0.762, 0.9192, 0.793], ["Al", 0.0506, 0.7019, 0.9408], ["O", 0.4969, 0.8567, 0.9169], ["Al", 0.2192, 0.1657, 0.809], ["O", 0.3406, 0.1695, 0.9638], ["O", 0.1762, 0.3354, 0.649], ["Mg", 0.1713, 0.158, 0.6754], ["Mg", 0.0213, 0.7215, 0.7917], ["O", 0.3835, 0.0264, 0.913], ["O", 0.0031, 0.3123, 0.9085], ["O", 0.9709, 0.8598, 0.8055], ["O", 0.5093, 0.3636, 0.9161], ["O", 0.1898, 0.8263, 0.651], ["O", 0.1522, 0.069, 0.847], ["Al", 0.7701, 0.4405, 0.8405], ["O", 0.4218, 0.2685, 0.8638], ["Al", 0.7867, 0.9523, 0.8758], ["O", 0.1781, 0.3483, 0.9625], ["O", 0.7288, 0.048, 0.6998], ["O", 0.7943, 0.6642, 0.9646], ["Al", 0.3098, 0.0439, 0.7725], ["O", 0.6624, 0.3745, 0.9632], ["O", 0.5068, 0.9854, 0.9634], ["O", 0.5084, 0.6351, 0.6978], ["O", 0.4237, 0.8515, 0.6996], ["O", 0.7676, 0.5212, 0.7018], ["O", 0.9088, 0.0345, 0.7461], ["Al", 0.4586, 0.7322, 0.7222], ["Al", 0.8298, 0.4432, 0.6757], ["O", 0.6831, 0.8476, 0.6486], ["Al", 0.6723, 0.9913, 0.9389], ["O", 0.0006, 0.1681, 0.6943], ["O", 0.3618, 0.8238, 0.8653], ["Al", 0.8279, 0.827, 0.9416], ["O", 0.1445, 0.6681, 0.705], ["Al", 0.8425, 0.0117, 0.6721], ["O", 0.8646, 0.8477, 0.8658], ["Al", 0.5432, 0.4535, 0.8807], ["O", 0.5835, 0.8147, 0.7516], ["Al", 0.016, 0.8879, 0.8436], ["Mg", 0.0258, 0.1698, 0.9364], ["O", 0.4851, 0.5117, 0.9639], ["Al", 0.4938, 0.8786, 0.8352], ["O", 0.2066, 0.1739, 0.9108], ["Al", 0.1387, 0.5143, 0.7269], ["O", 0.8328, 0.3604, 0.8641], ["O", 0.5944, 0.573, 0.792], ["Al", 0.064, 0.5426, 0.8283], ["Al", 0.8368, 0.6958, 0.8876], ["O", 0.7253, 0.5361, 0.8659], ["O", 0.5408, 0.0685, 0.8519], ["Al", 0.8121, 0.5768, 0.7381], ["O", 0.9483, 0.7618, 0.9199], ["Al", 0.6146, 0.2375, 0.7406], ["Al", 0.1295, 0.7853, 0.7308], ["Al", 0.2345, 0.2068, 0.8731], ["O", 0.9023, 0.5393, 0.8137], ["Al", 0.3516, 0.8625, 0.939], ["O", 0.5139, 0.0144, 0.6502], ["O", 0.9814, 0.477, 0.6501], ["Al", 0.4861, 0.2661, 0.6754], ["Al", 0.3347, 0.748, 0.783], ["O", 0.9889, 0.6354, 0.7518], ["Al", 0.3664, 0.1785, 0.9258], ["O", 0.4769, 0.5477, 0.8589], ["O", 0.3683, 0.3523, 0.8049], ["O", 0.3318, 0.6702, 0.9641], ["O", 0.3412, 0.1607, 0.6497], ["O", 0.1964, 0.4571, 0.6957], ["Al", 0.5431, 0.377, 0.7863], ["O", 0.1915, 0.8424, 0.9638], ["O", 0.0069, 0.359, 0.7464], ["Al", 0.0233, 0.3295, 0.6725], ["O", 0.5072, 0.5267, 0.6495], ["O", 0.9961, 0.5463, 0.9625], ["Al", 0.9096, 0.8924, 0.7247], ["O", 0.1788, 0.6907, 0.8055], ["O", 0.191, 0.7283, 0.9159], ["O", 0.421, 0.6846, 0.8115], ["O", 0.8879, 0.3391, 0.6969], ["O", 0.3163, 0.5251, 0.9096], ["O", 0.9984, 0.0139, 0.65], ["Al", 0.2666, 0.7503, 0.6741], ["Al", 0.0096, 0.2414, 0.8357], ["Al", 0.6782, 0.7452, 0.7745], ["O", 0.1615, 0.0713, 0.7732], ["O", 0.8041, 0.8466, 0.6934], ["O", 0.1689, 0.3222, 0.8598], ["O", 0.6827, 0.1124, 0.9068], ["Al", 0.6548, 0.9806, 0.773], ["O", 0.4623, 0.2102, 0.7613], ["Al", 0.6732, 0.6949, 0.6712], ["O", 0.0744, 0.902, 0.7186], ["Al", 0.8882, 0.1869, 0.7242], ["Mg", 0.8979, 0.3889, 0.7781], ["O", 0.824, 0.1408, 0.9611], ["Al", 0.5055, 0.9954, 0.8897], ["Al", 0.3257, 0.5133, 0.9482], ["O", 0.7163, 0.1545, 0.7552], ["O", 0.5491, 0.1787, 0.703], ["O", 0.1335, 0.5563, 0.8647], ["O", 0.6149, 0.3293, 0.8182], ["Al", 0.1564, 0.4345, 0.8885], ["O", 0.6137, 0.8642, 0.8608], ["O", 0.0433, 0.154, 0.8076], ["Al", 0.1829, 0.7347, 0.8772], ["O", 0.0049, 0.372, 0.8137], ["O", 0.6749, 0.639, 0.9124], ["O", 0.0434, 0.7556, 0.8614], ["Al", 0.4758, 0.1758, 0.8378], ["O", 0.3037, 0.6381, 0.7481], ["Al", 0.3601, 0.477, 0.6784], ["Al", 0.5657, 0.0265, 0.6873], ["O", 0.8634, 0.1724, 0.6484], ["O", 0.8746, 0.1294, 0.8613], ["O", 0.9801, 0.9844, 0.962], ["O", 0.6778, 0.8426, 0.9632], ["O", 0.6593, 0.3413, 0.6525], ["O", 0.3406, 0.0852, 0.8112], ["Al", 0.4498, 0.5387, 0.82], ["O", 0.7997, 0.6551, 0.6502]]}, "structure_after_r2scan": {"lattice_angstrom": [[9.228, 5.328, 0.0], [-9.228, 5.328, 0.0], [0.0, 0.0, 44.694]], "sites_fractional": [["Si", 0.9989, 0.4962, 0.613], ["Si", 0.1712, 0.8305, 0.6151], ["Si", 0.0009, 0.9985, 0.6134], ["Si", 0.1711, 0.3317, 0.6117], ["Si", 0.3323, 0.6632, 0.6135], ["Si", 0.3355, 0.1621, 0.6127], ["Si", 0.5025, 0.5045, 0.6124], ["Si", 0.669, 0.8356, 0.6117], ["Si", 0.5038, 0.0008, 0.6141], ["Si", 0.6668, 0.3333, 0.6139], ["Si", 0.8294, 0.6658, 0.6145], ["Si", 0.8401, 0.1666, 0.6122], ["C", 0.1657, 0.6632, 0.5996], ["C", 0.3359, 0.9974, 0.5994], ["C", 0.1694, 0.1641, 0.599], ["C", 0.335, 0.4996, 0.5987], ["C", 0.4995, 0.8324, 0.5997], ["C", 0.5013, 0.3339, 0.6], ["C", 0.6674, 0.6682, 0.5982], ["C", 0.8355, 0.9997, 0.598], ["C", 0.6707, 0.1684, 0.6001], ["C", 0.833, 0.4995, 0.6002], ["C", 0.0021, 0.8309, 0.6011], ["C", 0.0042, 0.3338, 0.5985], ["Si", 0.1663, 0.666, 0.5572], ["Si", 0.3334, 0.999, 0.5572], ["Si", 0.167, 0.1658, 0.5568], ["Si", 0.3336, 0.5002, 0.5566], ["Si", 0.4994, 0.833, 0.5571], ["Si", 0.5004, 0.3335, 0.5571], ["Si", 0.6669, 0.667, 0.5565], ["Si", 0.8337, 0.9998, 0.5564], ["Si", 0.6673, 0.1671, 0.5572], ["Si", 0.8331, 0.5, 0.5573], ["Si", 0.0004, 0.8327, 0.5578], ["Si", 0.0009, 0.3336, 0.5565], ["C", 0.1667, 0.5, 0.5429], ["C", 0.3333, 0.8333, 0.5429], ["C", 0.1667, 1.0, 0.5429], ["C", 0.3333, 0.3333, 0.5429], ["C", 0.5, 0.6667, 0.5429], ["C", 0.5, 0.1667, 0.5429], ["C", 0.6667, 0.5, 0.5429], ["C", 0.8333, 0.8333, 0.5429], ["C", 0.6667, 1.0, 0.5429], ["C", 0.8333, 0.3333, 0.5429], ["C", 0.0, 0.6667, 0.5429], ["C", 0.0, 0.1667, 0.5429], ["Si", 0.1667, 0.5, 0.5005], ["Si", 0.3333, 0.8333, 0.5005], ["Si", 0.1667, 1.0, 0.5005], ["Si", 0.3333, 0.3333, 0.5005], ["Si", 0.5, 0.6667, 0.5005], ["Si", 0.5, 0.1667, 0.5005], ["Si", 0.6667, 0.5, 0.5005], ["Si", 0.8333, 0.8333, 0.5005], ["Si", 0.6667, 1.0, 0.5005], ["Si", 0.8333, 0.3333, 0.5005], ["Si", 0.0, 0.6667, 0.5005], ["Si", 0.0, 0.1667, 0.5005], ["C", 0.1667, 0.6667, 0.4864], ["C", 0.3333, 0.0, 0.4864], ["C", 0.1667, 0.1667, 0.4864], ["C", 0.3333, 0.5, 0.4864], ["C", 0.5, 0.8333, 0.4864], ["C", 0.5, 0.3333, 0.4864], ["C", 0.6667, 0.6667, 0.4864], ["C", 0.8333, 0.0, 0.4864], ["C", 0.6667, 0.1667, 0.4864], ["C", 0.8333, 0.5, 0.4864], ["C", 0.0, 0.8333, 0.4864], ["C", 0.0, 0.3333, 0.4864], ["Si", 0.1667, 0.6667, 0.4441], ["Si", 0.3333, 0.0, 0.4441], ["Si", 0.1667, 0.1667, 0.4441], ["Si", 0.3333, 0.5, 0.4441], ["Si", 0.5, 0.8333, 0.4441], ["Si", 0.5, 0.3333, 0.4441], ["Si", 0.6667, 0.6667, 0.4441], ["Si", 0.8333, 0.0, 0.4441], ["Si", 0.6667, 0.1667, 0.4441], ["Si", 0.8333, 0.5, 0.4441], ["Si", 0.0, 0.8333, 0.4441], ["Si", 0.0, 0.3333, 0.4441], ["C", 1.0, 0.5, 0.4302], ["C", 0.1667, 0.8333, 0.4302], ["C", 0.0, 0.0, 0.4302], ["C", 0.1667, 0.3333, 0.4302], ["C", 0.3333, 0.6667, 0.4302], ["C", 0.3333, 0.1667, 0.4302], ["C", 0.5, 0.5, 0.4302], ["C", 0.6667, 0.8333, 0.4302], ["C", 0.5, 1.0, 0.4302], ["C", 0.6667, 0.3333, 0.4302], ["C", 0.8333, 0.6667, 0.4302], ["C", 0.8333, 0.1667, 0.4302], ["Si", 1.0, 0.5, 0.3878], ["Si", 0.1667, 0.8333, 0.3878], ["Si", 0.0, 0.0, 0.3878], ["Si", 0.1667, 0.3333, 0.3878], ["Si", 0.3333, 0.6667, 0.3878], ["Si", 0.3333, 0.1667, 0.3878], ["Si", 0.5, 0.5, 0.3878], ["Si", 0.6667, 0.8333, 0.3878], ["Si", 0.5, 1.0, 0.3878], ["Si", 0.6667, 0.3333, 0.3878], ["Si", 0.8333, 0.6667, 0.3878], ["Si", 0.8333, 0.1667, 0.3878], ["C", 0.1667, 0.6667, 0.3737], ["C", 0.3333, 0.0, 0.3737], ["C", 0.1667, 0.1667, 0.3737], ["C", 0.3333, 0.5, 0.3737], ["C", 0.5, 0.8333, 0.3737], ["C", 0.5, 0.3333, 0.3737], ["C", 0.6667, 0.6667, 0.3737], ["C", 0.8333, 0.0, 0.3737], ["C", 0.6667, 0.1667, 0.3737], ["C", 0.8333, 0.5, 0.3737], ["C", 0.0, 0.8333, 0.3737], ["C", 0.0, 0.3333, 0.3737], ["H", 0.1667, 0.6667, 0.3498], ["H", 0.3333, 0.0, 0.3498], ["H", 0.1667, 0.1667, 0.3498], ["H", 0.3333, 0.5, 0.3498], ["H", 0.5, 0.8333, 0.3498], ["H", 0.5, 0.3333, 0.3498], ["H", 0.6667, 0.6667, 0.3498], ["H", 0.8333, 0.0, 0.3498], ["H", 0.6667, 0.1667, 0.3498], ["H", 0.8333, 0.5, 0.3498], ["H", 0.0, 0.8333, 0.3498], ["H", 0.0, 0.3333, 0.3498], ["Si", 0.9966, 0.5076, 0.9982], ["Si", 0.171, 0.836, 0.0008], ["Si", 0.9961, 0.9965, 0.9993], ["Si", 0.1637, 0.3329, 0.9999], ["Si", 0.3317, 0.6695, 0.0014], ["Si", 0.3337, 0.1668, 0.9995], ["Si", 0.4951, 0.5003, 0.002], ["Si", 0.6664, 0.8338, 0.0006], ["Si", 0.5015, 0.9999, 0.9999], ["Si", 0.6645, 0.3394, 0.9987], ["Si", 0.8244, 0.6629, 0.0011], ["Si", 0.8299, 0.1625, 0.9976], ["C", 0.1656, 0.6677, 0.0145], ["C", 0.3353, 0.0015, 0.0141], ["C", 0.1638, 0.1651, 0.0129], ["C", 0.329, 0.5002, 0.0144], ["C", 0.5001, 0.8337, 0.0145], ["C", 0.497, 0.3344, 0.0143], ["C", 0.6618, 0.6665, 0.0151], ["C", 0.8327, 1.0, 0.0143], ["C", 0.6665, 0.1699, 0.0121], ["C", 0.8307, 0.5009, 0.0144], ["C", 0.9984, 0.8309, 0.0128], ["C", 0.9962, 0.335, 0.0113], ["Si", 0.1661, 0.6665, 0.0564], ["Si", 0.3341, 0.0003, 0.0563], ["Si", 0.1657, 0.1661, 0.0558], ["Si", 0.3324, 0.4998, 0.0567], ["Si", 0.5002, 0.8334, 0.0565], ["Si", 0.4996, 0.3333, 0.0563], ["Si", 0.6657, 0.6666, 0.0569], ["Si", 0.8333, 0.0003, 0.0562], ["Si", 0.6669, 0.1676, 0.0553], ["Si", 0.8329, 0.4999, 0.0562], ["Si", 0.9997, 0.8326, 0.056], ["Si", 0.9986, 0.3334, 0.0552], ["C", 0.1667, 0.5, 0.0703], ["C", 0.3333, 0.8333, 0.0703], ["C", 0.1667, 1.0, 0.0703], ["C", 0.3333, 0.3333, 0.0703], ["C", 0.5, 0.6667, 0.0703], ["C", 0.5, 0.1667, 0.0703], ["C", 0.6667, 0.5, 0.0703], ["C", 0.8333, 0.8333, 0.0703], ["C", 0.6667, 1.0, 0.0703], ["C", 0.8333, 0.3333, 0.0703], ["C", 0.0, 0.6667, 0.0703], ["C", 0.0, 0.1667, 0.0703], ["Si", 0.1667, 0.5, 0.1127], ["Si", 0.3333, 0.8333, 0.1127], ["Si", 0.1667, 1.0, 0.1127], ["Si", 0.3333, 0.3333, 0.1127], ["Si", 0.5, 0.6667, 0.1127], ["Si", 0.5, 0.1667, 0.1127], ["Si", 0.6667, 0.5, 0.1127], ["Si", 0.8333, 0.8333, 0.1127], ["Si", 0.6667, 1.0, 0.1127], ["Si", 0.8333, 0.3333, 0.1127], ["Si", 0.0, 0.6667, 0.1127], ["Si", 0.0, 0.1667, 0.1127], ["C", 0.1667, 0.6667, 0.1268], ["C", 0.3333, 0.0, 0.1268], ["C", 0.1667, 0.1667, 0.1268], ["C", 0.3333, 0.5, 0.1268], ["C", 0.5, 0.8333, 0.1268], ["C", 0.5, 0.3333, 0.1268], ["C", 0.6667, 0.6667, 0.1268], ["C", 0.8333, 0.0, 0.1268], ["C", 0.6667, 0.1667, 0.1268], ["C", 0.8333, 0.5, 0.1268], ["C", 0.0, 0.8333, 0.1268], ["C", 0.0, 0.3333, 0.1268], ["Si", 0.1667, 0.6667, 0.169], ["Si", 0.3333, 0.0, 0.169], ["Si", 0.1667, 0.1667, 0.169], ["Si", 0.3333, 0.5, 0.169], ["Si", 0.5, 0.8333, 0.169], ["Si", 0.5, 0.3333, 0.169], ["Si", 0.6667, 0.6667, 0.169], ["Si", 0.8333, 0.0, 0.169], ["Si", 0.6667, 0.1667, 0.169], ["Si", 0.8333, 0.5, 0.169], ["Si", 0.0, 0.8333, 0.169], ["Si", 0.0, 0.3333, 0.169], ["C", 1.0, 0.5, 0.183], ["C", 0.1667, 0.8333, 0.183], ["C", 0.0, 0.0, 0.183], ["C", 0.1667, 0.3333, 0.183], ["C", 0.3333, 0.6667, 0.183], ["C", 0.3333, 0.1667, 0.183], ["C", 0.5, 0.5, 0.183], ["C", 0.6667, 0.8333, 0.183], ["C", 0.5, 1.0, 0.183], ["C", 0.6667, 0.3333, 0.183], ["C", 0.8333, 0.6667, 0.183], ["C", 0.8333, 0.1667, 0.183], ["Si", 1.0, 0.5, 0.2253], ["Si", 0.1667, 0.8333, 0.2253], ["Si", 0.0, 0.0, 0.2253], ["Si", 0.1667, 0.3333, 0.2253], ["Si", 0.3333, 0.6667, 0.2253], ["Si", 0.3333, 0.1667, 0.2253], ["Si", 0.5, 0.5, 0.2253], ["Si", 0.6667, 0.8333, 0.2253], ["Si", 0.5, 1.0, 0.2253], ["Si", 0.6667, 0.3333, 0.2253], ["Si", 0.8333, 0.6667, 0.2253], ["Si", 0.8333, 0.1667, 0.2253], ["C", 0.1667, 0.6667, 0.2395], ["C", 0.3333, 0.0, 0.2395], ["C", 0.1667, 0.1667, 0.2395], ["C", 0.3333, 0.5, 0.2395], ["C", 0.5, 0.8333, 0.2395], ["C", 0.5, 0.3333, 0.2395], ["C", 0.6667, 0.6667, 0.2395], ["C", 0.8333, 0.0, 0.2395], ["C", 0.6667, 0.1667, 0.2395], ["C", 0.8333, 0.5, 0.2395], ["C", 0.0, 0.8333, 0.2395], ["C", 0.0, 0.3333, 0.2395], ["H", 0.1667, 0.6667, 0.2634], ["H", 0.3333, 0.0, 0.2634], ["H", 0.1667, 0.1667, 0.2634], ["H", 0.3333, 0.5, 0.2634], ["H", 0.5, 0.8333, 0.2634], ["H", 0.5, 0.3333, 0.2634], ["H", 0.6667, 0.6667, 0.2634], ["H", 0.8333, 0.0, 0.2634], ["H", 0.6667, 0.1667, 0.2634], ["H", 0.8333, 0.5, 0.2634], ["H", 0.0, 0.8333, 0.2634], ["H", 0.0, 0.3333, 0.2634], ["O", 0.323, 0.6518, 0.6503], ["O", 0.8092, 0.9439, 0.9155], ["Al", 0.626, 0.4916, 0.9432], ["Al", 0.9667, 0.994, 0.7831], ["Mg", 0.4835, 0.6862, 0.8886], ["O", 0.3773, 0.319, 0.6921], ["O", 0.7987, 0.7201, 0.7488], ["O", 0.2706, 0.8602, 0.7593], ["Al", 0.8404, 0.2279, 0.8882], ["O", 0.7099, 0.4028, 0.7596], ["O", 0.4986, 0.9176, 0.7959], ["O", 0.7635, 0.9069, 0.7928], ["Al", 0.0511, 0.6961, 0.9407], ["O", 0.4979, 0.8461, 0.9171], ["Al", 0.2202, 0.1516, 0.8092], ["O", 0.3394, 0.1629, 0.964], ["O", 0.1773, 0.3313, 0.6489], ["Mg", 0.1725, 0.1528, 0.6749], ["Mg", 0.0225, 0.7088, 0.7924], ["O", 0.3847, 0.0161, 0.9132], ["O", 0.0053, 0.3006, 0.9082], ["O", 0.9716, 0.8474, 0.8057], ["O", 0.5071, 0.3513, 0.9165], ["O", 0.1902, 0.8234, 0.6512], ["O", 0.1531, 0.0553, 0.8474], ["Al", 0.771, 0.4268, 0.8407], ["O", 0.4237, 0.2542, 0.8642], ["Al", 0.7881, 0.94, 0.8758], ["O", 0.1781, 0.3446, 0.9627], ["O", 0.7297, 0.0402, 0.6996], ["O", 0.792, 0.6597, 0.9644], ["Al", 0.3118, 0.0319, 0.7726], ["O", 0.6622, 0.3696, 0.9633], ["O", 0.5064, 0.9788, 0.9634], ["O", 0.5097, 0.6291, 0.6979], ["O", 0.4237, 0.8445, 0.6997], ["O", 0.7689, 0.5089, 0.7022], ["O", 0.9115, 0.0244, 0.746], ["Al", 0.4582, 0.7242, 0.7223], ["Al", 0.83, 0.4317, 0.6759], ["O", 0.6838, 0.8455, 0.6486], ["Al", 0.6722, 0.9844, 0.9392], ["O", 0.0022, 0.1608, 0.6942], ["O", 0.3629, 0.8144, 0.8653], ["Al", 0.8318, 0.825, 0.9425], ["O", 0.1457, 0.6583, 0.7051], ["Al", 0.8438, 0.0055, 0.6717], ["O", 0.8642, 0.8339, 0.8657], ["Al", 0.544, 0.4406, 0.8811], ["O", 0.5841, 0.8031, 0.7516], ["Al", 0.0164, 0.8744, 0.8438], ["Mg", 0.0305, 0.1648, 0.9368], ["O", 0.4847, 0.5077, 0.964], ["Al", 0.4948, 0.8653, 0.8355], ["O", 0.2065, 0.1621, 0.9109], ["Al", 0.1395, 0.5036, 0.727], ["O", 0.8368, 0.3482, 0.8639], ["O", 0.5938, 0.5596, 0.7919], ["Al", 0.0649, 0.5292, 0.8287], ["Al", 0.8314, 0.6821, 0.8879], ["O", 0.7263, 0.5212, 0.8664], ["O", 0.5446, 0.0567, 0.8519], ["Al", 0.8135, 0.5654, 0.7383], ["O", 0.945, 0.7523, 0.9198], ["Al", 0.6158, 0.2268, 0.7406], ["Al", 0.1303, 0.7731, 0.7314], ["Al", 0.2366, 0.1935, 0.8732], ["O", 0.9029, 0.5252, 0.8138], ["Al", 0.3519, 0.8511, 0.9393], ["O", 0.5139, 0.0103, 0.6503], ["O", 0.981, 0.4705, 0.6502], ["Al", 0.4872, 0.2581, 0.6755], ["Al", 0.336, 0.7342, 0.7834], ["O", 0.99, 0.6229, 0.7523], ["Al", 0.366, 0.1668, 0.9262], ["O", 0.4773, 0.533, 0.859], ["O", 0.3692, 0.338, 0.8054], ["O", 0.3315, 0.6666, 0.964], ["O", 0.3414, 0.1569, 0.6496], ["O", 0.1984, 0.4482, 0.6959], ["Al", 0.5439, 0.3643, 0.7865], ["O", 0.1908, 0.8366, 0.9636], ["O", 0.0075, 0.3482, 0.7465], ["Al", 0.0247, 0.3227, 0.6723], ["O", 0.5058, 0.5251, 0.6493], ["O", 0.9959, 0.5418, 0.9626], ["Al", 0.9093, 0.8811, 0.7245], ["O", 0.1791, 0.6755, 0.8055], ["O", 0.1908, 0.7196, 0.916], ["O", 0.4209, 0.6702, 0.8119], ["O", 0.89, 0.3298, 0.697], ["O", 0.3176, 0.5162, 0.9099], ["O", 0.9987, 0.0096, 0.6497], ["Al", 0.2654, 0.7454, 0.674], ["Al", 0.012, 0.2287, 0.8359], ["Al", 0.6782, 0.7323, 0.7745], ["O", 0.1633, 0.0586, 0.7734], ["O", 0.8057, 0.8406, 0.6931], ["O", 0.1709, 0.3092, 0.8599], ["O", 0.6835, 0.1018, 0.9067], ["Al", 0.6556, 0.9681, 0.7731], ["O", 0.4643, 0.1984, 0.7615], ["Al", 0.6727, 0.6917, 0.6708], ["O", 0.0725, 0.8875, 0.7192], ["Al", 0.8898, 0.1774, 0.7241], ["Mg", 0.9017, 0.3798, 0.7785], ["O", 0.8227, 0.1353, 0.9612], ["Al", 0.5055, 0.9834, 0.8898], ["Al", 0.3255, 0.5086, 0.9486], ["O", 0.715, 0.1409, 0.7551], ["O", 0.5488, 0.1693, 0.7031], ["O", 0.1362, 0.5445, 0.865], ["O", 0.6161, 0.316, 0.8183], ["Al", 0.1596, 0.4228, 0.8884], ["O", 0.6146, 0.8505, 0.8612], ["O", 0.0445, 0.14, 0.808], ["Al", 0.1847, 0.723, 0.8772], ["O", 0.0075, 0.3592, 0.8138], ["O", 0.6654, 0.6231, 0.9112], ["O", 0.046, 0.7426, 0.8609], ["Al", 0.4775, 0.1623, 0.8379], ["O", 0.3044, 0.6277, 0.7481], ["Al", 0.3621, 0.4702, 0.6785], ["Al", 0.5663, 0.0182, 0.687], ["O", 0.8658, 0.168, 0.6484], ["O", 0.8758, 0.1166, 0.8614], ["O", 0.9822, 0.9808, 0.9624], ["O", 0.6789, 0.8384, 0.9634], ["O", 0.6594, 0.3352, 0.6526], ["O", 0.342, 0.0714, 0.8114], ["Al", 0.449, 0.5241, 0.8201], ["O", 0.7979, 0.652, 0.6502]]}, "definitions": "The barrier for holes is the channel's valence edge less the insulator's, and that for electrons is the insulator's conduction edge less the channel's. By our own rule, the glass's valence edge passes over one filled level for every 20 anions, which in oxides usually puts it 0.2 to 0.7 eV under the highest, and with nitrogen can put it further. Its conduction edge passes over up to as many empty levels that are spread over fewer than ten atoms.", "run_times": ["r²SCAN and HSE06 on the channel's crystal (8 atoms): 8 s on 16 vCPUs (Intel Xeon).", "melt, quench and vibrations of the glass with PET-MAD, 6 runs (125 atoms): 3,907 to 4,171 s each on 4 vCPUs (AMD EPYC).", "r²SCAN relaxation of the glass in the DFT code, 6 runs (125 atoms): 93 to 195 s each on 16 vCPUs (AMD EPYC).", "levels of the glass in the DFT code, once with HSE06 and twice with dielectric-dependent PBE0, 6 runs (125 atoms): 194 to 330 s each on 16 vCPUs (AMD EPYC).", "melt and quench of the insulator on the channel with PET-MAD, 10 runs (300 atoms): 1,338 to 4,413 s each on 16 vCPUs (AMD EPYC).", "r²SCAN relaxation of the stack in the DFT code, 10 runs (396 atoms): 213 to 450 s each on 16 vCPUs (Intel Xeon)."]}